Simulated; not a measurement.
{"formula": "ZrCl4", "space_group": "P2/c", "property": "electronic permittivity and Born charges", "method": {"name": "HSE06 perturbation theory, with the ions held, on the structure from r²SCAN+rVV10", "program": "dft", "known_error": "In our tests of HSE06 on 19 crystals without moments, the electronic permittivity was typically 2% from the measured one, and at worst 35% too low."}, "notes": ["Those differ slightly, which adds to the error of any difference between the runs, and can by itself fail a check.", "The indices and the reflectance, at normal incidence, hold well below the gap and above the vibrations, and the polarisability is by Clausius and Mossotti's relation. A single permittivity is a mean over directions, and the single index and the reflectance follow from the mean electronic permittivity. The principal indices are listed lowest first, and the birefringence is their spread.", "Tensors have x along a and y in the plane of a and b, and a Born tensor is that of the atom at its site's listed position, with a row for each direction of the field. An element's sites are numbered in the structure's order.", "The structure's stability wasn't tested in HSE06.", "The remaining notes are on the crystal's structure and ground state.", "The gap of a halide in r²SCAN+rVV10 is typically 25 to 35% too narrow, by our tests."], "caution": "Some of these results are doubtful; see the notes after them.", "structure": {"cell": {"a": 6.307, "b": 7.341, "c": 6.214, "beta": 109.05}, "sites": [["Zr", "2e", 0, 0.1672, 0.25], ["Cl", "4g", 0.2306, 0.1093, 0.9973], ["Cl", "4g", 0.2572, 0.3684, 0.4852]], "relaxed_in": "r²SCAN+rVV10", "starting_structure": "a measured one from the Crystallography Open Database"}, "values": {"electronic_permittivity": 3.16, "refractive_index": 1.78, "principal_refractive_indices": [1.728, 1.773, 1.834], "birefringence": 0.107, "reflectance_below_the_gap": 0.079, "electronic_polarisability_Å3_per_formula_unit": 13.6, "electronic_permittivity_tensor": [[2.98, 0, 0], [0, 3.14, 0], [0, 0, 3.36]], "born_charges_e": [{"site": "Zr", "mean": 4.11, "tensor": [[3.41, 0, -0.15], [0, 4.04, 0], [-0.16, 0, 4.89]]}, {"site": "Cl1", "mean": -1.11, "tensor": [[-0.99, 0.06, 0.48], [0.07, -0.91, -0.61], [0.52, -0.72, -1.42]]}, {"site": "Cl2", "mean": -0.95, "tensor": [[-0.71, -0.48, -0.4], [-0.54, -1.11, -0.65], [-0.44, -0.6, -1.03]]}]}, "ground_state": {"method": "r²SCAN+rVV10", "program": "dft", "energy_above_hull_meV_per_atom": 0, "magnetic_order": "none"}, "notes_on_the_results": {"notes": ["The field's k-mesh was a little too coarse. So HSE06's response is corrected by two thirds of the change that r²SCAN shows from that mesh to a converged one, since HSE06's electronic permittivity changed by about that share in our tests. Uncorrected, the mean electronic permittivity is 3.13."]}, "run_times": {"this_property": ["HSE06 single point (10 atoms, 8 k-points): 8 s on 16 vCPUs (AMD EPYC).", "HSE06 DFPT permittivity and Born charges with their ground state (10 atoms, 8 k-points): 5.5 min on 16 vCPUs (AMD EPYC).", "r²SCAN DFPT permittivity and Born charges with their ground state (10 atoms, 8 k-points): 52 s on 4 vCPUs (AMD EPYC).", "r²SCAN DFPT permittivity and Born charges with their ground state (10 atoms, 45 k-points, further k-points of its own for the field's response): 8 s on 16 vCPUs (AMD EPYC).", "Together these used 97 vCPU-minutes."]}}